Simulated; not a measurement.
{"formula": "Pd6Cu5As", "space_group": "Immm", "property": "plasma frequency and Fermi velocity", "method": {"name": "r²SCAN", "program": "The DFT code and BoltzTraP2 26.3.1", "known_error": "In our tests on 28 metals, its plasma frequencies missed the measured ones by 13% in the median and were mostly too high, most of all in the magnets Fe and FeSn, at 1.7 and 2.6 times the measured."}, "notes": ["BoltzTraP2 interpolated the bands from 1513 irreducible k-points. The sums over the Fermi surface are at 300 K, without spin–orbit coupling. The plasma frequency is Drude's, unscreened. All electrons are taken to have one mean free path λ, which isn't calculated. Correlations that make electrons heavier are left out."], "values": {"plasma_frequency_eV": 4.59, "rms_fermi_velocity_1e5_m_per_s": 6.22, "resistivity_times_mean_free_path_1e-16_ohm_m2": 15.0, "lowest_plasma_frequency_eV": 4.11, "highest_plasma_frequency_eV": 5.21, "resistivity_times_mean_free_path_along_best_axis_1e-16_ohm_m2": 11.8, "resistivity_times_mean_free_path_along_worst_axis_1e-16_ohm_m2": 18.8}, "structure": {"cell": {"a": 4.094, "b": 6.512, "c": 12.17}, "sites": [["Pd", "4g", 0, 0.265, 0], ["Pd", "8l", 0, 0.2394, 0.3371], ["Cu", "2b", 0, 0.5, 0.5], ["Cu", "4i", 0, 0, 0.1626], ["Cu", "4j", 0.5, 0, 0.3163], ["As", "2c", 0.5, 0.5, 0]], "relaxed_in": "r²SCAN", "starting_structure": "a calculated one from the Alexandria database"}, "ground_state": {"method": "r²SCAN", "program": "dft", "energy_above_hull_meV_per_atom": 0, "magnetic_order": "none"}, "notes_on_the_results": {"notes": ["The plasma frequency is 5.21 eV along b, 4.39 along a and 4.11 along c, with a root mean square of 4.59. On their own k-mesh, these sums have 0.28 states per eV and atom at the Fermi level.", "The resistivity times λ is 11.8 × 10⁻¹⁶ Ω m² along b, 16.2 along a and 18.8 along c, with a harmonic mean of 15.0."]}, "run_times": {"this_property": ["r²SCAN single point with band energies, 8 runs (12 atoms, 300 k-points): from 11 s (bands at 93 k-points) to 32 s (bands at 560 k-points) on 16 vCPUs (AMD EPYC), summing to 3.2 min.", "BoltzTraP2, band interpolation and Boltzmann transport, 4 runs (12 atoms, 4 bands): from 7 s (93 irreducible k-points) to 18 s (1,513 irreducible k-points) on 4 vCPUs (AMD EPYC), summing to 40 s.", "Together these used 54 vCPU-minutes."]}}